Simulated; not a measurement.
{"formula": "AlN", "space_group": "P4_2/mnm", "property": "point defect", "of": {"defect": "N on Al's site"}, "method": {"name": "HSE06 supercell at one k-point, with the atoms held where r²SCAN left them after a search in PBEsol, and corrected for its size", "program": "VASP 6.6.1, with our DFT code for the band gap and the permittivities, and pydefect 0.10.1 for the correction"}, "notes": ["Charges from +2 to −4 were calculated, in a supercell of 64 atoms whose images lie 9.7 Å apart. There, at one mean-value k-point, away from Γ, VASP relaxed 31 defect structures with PBEsol, and then, with r²SCAN, the best at each charge that the defect held. A relaxation stops, often at its first step in the second functional, once it is predicted to gain under 4 meV more in the first or 8 meV in the second, and that gain is counted. One that runs out of steps may have up to 50 meV left. The size correction (after Kumagai and Oba) uses a static permittivity of 6.9 to 8.3 by axis.", "The remaining notes are on the crystal's structure and ground state.", "The gap in r²SCAN is typically 20 to 30% too narrow, by our tests."], "caution": "Some of these results are doubtful; see the notes after them.", "structure": {"cell": {"a": 5.286, "c": 3.1}, "sites": [["Al", "4f", 0.1768, 0.1768, 0], ["N", "4g", 0.1848, 0.8152, 0]], "relaxed_in": "r²SCAN", "starting_structure": "a calculated one from the Open Quantum Materials Database"}, "values": {"host_band_gap_eV": 5.2, "stable_charges": [2, 1, 0, -1, -2, -3, -4], "transition_levels": [{"charges": "+2/+1", "above_valence_band_eV": 1.02, "below_conduction_band_eV": 4.18}, {"charges": "+1/0", "above_valence_band_eV": 2.31, "below_conduction_band_eV": 2.89}, {"charges": "0/-1", "above_valence_band_eV": 2.59, "below_conduction_band_eV": 2.61}, {"charges": "-1/-2", "above_valence_band_eV": 3.11, "below_conduction_band_eV": 2.1}, {"charges": "-2/-3", "above_valence_band_eV": 4.11, "below_conduction_band_eV": 1.1}, {"charges": "-3/-4", "above_valence_band_eV": 4.26, "below_conduction_band_eV": 0.95}]}, "ground_state": {"method": "r²SCAN", "program": "our DFT code", "energy_above_hull_meV_per_atom": 33, "magnetic_order": "none"}, "notes_on_the_results": {"notes": ["VASP then ran HSE06 on seven of the defect's structures and on the perfect cell, with the atoms held. Those are the states that were stable in r²SCAN or might become so, and the hybrid hasn't tested any other charge. The valence-band top is the perfect cell's highest level, moved by r²SCAN's step from its k-point to the true top, and the gap of 5.2 eV is HSE06's by our DFT code.", "As the Fermi level rises through the gap, the defect's charge goes from +2 to +1, then 0, then −1, then −2, then −3, then −4. (+2/+1) lies 1.02 eV above the valence-band top and 4.18 eV below the conduction-band bottom. (+1/0) lies 2.31 eV above the valence-band top and 2.89 eV below the conduction-band bottom. (0/−1) lies 2.59 eV above the valence-band top and 2.61 eV below the conduction-band bottom. (−1/−2) lies 3.11 eV above the valence-band top and 2.10 eV below the conduction-band bottom. (−2/−3) lies 4.11 eV above the valence-band top and 1.10 eV below the conduction-band bottom. (−3/−4) lies 4.26 eV above the valence-band top and 0.95 eV below the conduction-band bottom.", "Counting from the valence-band top, the study from r²SCAN's energies, in the same gap, has (+2/+1) at 1.04 eV; (+1/0) at 2.33 eV; (0/−1) at 2.54 eV; (−1/−2) at 3.11 eV; (−2/−3) at 4.14 eV; (−3/−4) at 4.32 eV.", "At a charge of +2, it has 4 N at 1.53 to 1.58 Å, where Al had 4 N at 1.86 to 1.91 Å. At a charge of +1, with one unpaired electron and 68% of the atoms' spin on one N, it has 3 N at 1.45 Å, where Al had 4 N at 1.86 to 1.91 Å (of which 1 N is now 2.68 Å away), and lies 0.4 Å off the site. At a charge of 0, it has 3 N at 1.55 to 1.58 Å, where Al had 4 N at 1.86 to 1.91 Å (of which 1 N is now 2.85 Å away), and one N atom has moved 0.8 Å away from the defect's site. At a charge of −1, with one unpaired electron and 79% of the atoms' spin on one N, it has 2 N at 1.49 Å, where Al had 4 N at 1.86 to 1.91 Å (of which 2 N are now 2.73 to 2.90 Å away), and lies 0.5 Å off the site, and one N atom has moved 0.8 Å away from the defect's site. At a charge of −2, it has 1 N at 1.29 Å, where Al had 4 N at 1.86 to 1.91 Å (of which 3 N are now 3.13 to 3.72 Å away), and lies 2.0 Å off the site.", "At a charge of −2, HSE06 leaves a force of 1.6 eV/Å, net of any in the perfect cell, on an atom, so that state might gain up to some tenths of an eV by relaxing.", "At a charge of −2 it has moved so far that it is really an interstitial beside a vacancy. Only the nearest neighbours are listed, so longer bonds may be left out.", "The charge −3 is stable by only 0.07 eV, which is within this method's error, so it may not be stable at all. HSE06 often makes so wide a gap too narrow, by a few tenths of an eV or, in the widest, by over 2 eV, so levels may lie further from one edge or both than is given, and one just inside the true gap may be missed.", "The remaining notes are on the crystal's structure and ground state.", "The crystal lies 33 meV per atom above another structure of this formula, a measured one (COD 9008860) in space group P6_3mc."], "on_the_method": {"known_error": "This sort of defect wasn't checked systematically, but donors' levels deeper than 0.1 eV were 0.3 eV from measured ones on average, and anion vacancies' 0.5 eV."}}, "run_times": {"this_property": ["Our DFT code, r²SCAN single point (8 atoms, 90 k-points): 4 s on 4 vCPUs (AMD EPYC).", "Our DFT code, HSE06 single point with band energies (8 atoms, 54 k-points, bands at 1 k-point): 7 s on 16 vCPUs (AMD EPYC).", "Our DFT code, r²SCAN single point with band energies (8 atoms, 250 k-points, bands at 4 k-points): 5 s on 4 vCPUs (AMD EPYC).", "Our DFT code, r²SCAN DFPT Γ-point phonons, permittivity and Born charges with their ground state (8 atoms, 90 k-points, further k-points of its own for the field's response): 16 s on 4 vCPUs (AMD EPYC).", "pydefect, finite-size charge corrections, 38 runs: 1 to 4 s each on 4 vCPUs (AMD EPYC), summing to 93 s.", "Its runs, timed or not, include those on the perfect crystal, and the semilocal search for the defect's structures."]}}